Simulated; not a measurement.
{"formula": "Y3WB7", "space_group": "Cmcm", "property": "core-level binding energy in X-ray photoemission", "of": {"line": "W 4f7/2"}, "method": {"name": "HSE06 without the valence electrons' spin–orbit coupling, with a core electron lifted to the Fermi level on one atom in a supercell of 66 atoms, and the valence electrons relaxed (ΔSCF)", "program": "dft", "known_error": "In our tests without moments, this calculation in HSE06 put 15 measured lines of elements past Ti too low by 0.4 to 2.8 eV, so only differences between one element's crystals should be set against measurements."}, "notes": ["The energies are the calculation's own, with no measured line to set their scale. In the supercell, the DFT code's search for a lower state of the electrons was off. Satellites, vibrations and surfaces are left out."], "values": {"binding_energy_from_the_fermi_level_eV": 30.98, "counted_from": "the Fermi level"}, "structure": {"cell": {"a": 3.468, "b": 15.999, "c": 9.483}, "sites": [["Y", "4c", 0, 0.2436, 0.25], ["Y", "8f", 0, 0.1066, 0.5602], ["W", "4c", 0, 0.0536, 0.25], ["B", "4c", 0, 0.4563, 0.25], ["B", "8f", 0, 0.2724, 0.5337], ["B", "8f", 0, 0.3655, 0.6473], ["B", "8f", 0, 0.4802, 0.5924]], "relaxed_in": "r²SCAN", "starting_structure": "a measured one from the Crystallography Open Database"}, "ground_state": {"method": "r²SCAN", "program": "dft", "energy_above_hull_meV_per_atom": 0, "magnetic_order": "none"}, "notes_on_the_results": {"notes": ["The same calculation in plain r²SCAN gives 31.65 eV. Part of that difference is the core's own, and alike in all of the element's crystals."]}, "run_times": {"this_property": ["HSE06 single point (22 atoms, 120 k-points): 41 s on 16 vCPUs (AMD EPYC).", "HSE06 ΔSCF core-level binding energy from a ground state and a spin-polarised core-hole run (66 atoms, 36 k-points): 21 min on 32 vCPUs (Intel Xeon).", "r²SCAN single point (22 atoms, 108 k-points): 14 s on 16 vCPUs (AMD EPYC).", "r²SCAN ΔSCF core-level binding energy from a ground state and a spin-polarised core-hole run (66 atoms, 36 k-points): 3.1 min on 16 vCPUs (AMD EPYC).", "Together these used 12 vCPU-hours."]}}